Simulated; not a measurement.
{"formula": "V12PtSn3", "space_group": "Pmmm", "property": "magnetic ground state among collinear orders", "method": {"name": "r²SCAN", "program": "dft", "known_error": "On metals of V to Ni other than oxides and halides in our tests, it told rightly whether a magnet has a net moment or is an antiferromagnet in 82 of 96, made strong magnets' net moments 14% too large on average, and gave moments to 13 of 22 that have no magnetic order. Its competing phases and elements may have used any of our builds. Put on one zero, their energies agreed within 0.13 meV per atom in nine of ten, but about one magnetic run in fifty ended in another state."}, "notes": ["The moments are spins alone, and a site's is that within a sphere whose radius is about 0.4 of its atom's shortest bond.", "A label such as V1 counts that element's sites, in the structure's order.", "The values with spin–orbit coupling rest on a further run, with no atom moved and the spins started along c. All the others leave it out.", "Plain r²SCAN's moments in the antiferromagnetic metals that we tested were about right where the measured ones are large, but 1 to 2 μB too high where those are about 2 μB or less. Plain r²SCAN also gives moments, small or large, to many metals that have no magnetic order."], "caution": "Some of these results are doubtful; see the notes after them.", "values": {"magnetic_order": "antiferromagnetic", "kind_of_order_is_decided_in_this_method": true, "net_moment_μB_per_formula_unit": 0.0, "site_moments_μB": {"V1": [0.94, -0.94], "V2": [1.27, -1.27], "V3": [1.01, -1.01], "V4": [1.32, -1.32], "V5": [0.86, -0.86]}, "with_spin_orbit": {"sizes_of_spin_moments_μB": {"V": {"from": 0.84, "to": 1.31}}}, "without_it_on_the_same_k_points": {"sizes_of_spin_moments_μB": {"V": {"from": 0.86, "to": 1.31}}}, "list_of_orders": [{"order": "the ground state's order (spins opposed in all of the V3–V3 pairs at 2.27 Å, all of the V1–V1 pairs at 2.36 Å, all of the V2–V2 pairs at 2.39 Å, all of the V3–V4 pairs at 2.49 Å, all of the V5–V5 pairs at 2.51 Å and all of the V1–V2 pairs at 4.91 Å)", "energy_meV_per_magnetic_atom": -15.4}, {"order": "spins opposed in all of the V3–V3 pairs at 2.27 Å, all of the V1–V1 pairs at 2.36 Å, all of the V2–V2 pairs at 2.39 Å, all of the V3–V4 pairs at 2.49 Å, none of the V5–V5 pairs at 2.51 Å and all of the V1–V2 pairs at 4.91 Å (0.5 to 1.0 μB on V)", "energy_meV_per_magnetic_atom": -10.5}, {"order": "spins opposed in all of the V3–V3 pairs at 2.27 Å, all of the V1–V1 pairs at 2.36 Å, all of the V2–V2 pairs at 2.39 Å, all of the V3–V4 pairs at 2.49 Å, none of the V5–V5 pairs at 2.51 Å and none of the V1–V2 pairs at 4.91 Å (0.5 to 1.0 μB on V)", "energy_meV_per_magnetic_atom": -8.8}, {"order": "spins opposed in none of the V3–V3 pairs at 2.27 Å, none of the V1–V1 pairs at 2.36 Å, none of the V2–V2 pairs at 2.39 Å, all of the V3–V4 pairs at 2.49 Å, none of the V5–V5 pairs at 2.51 Å and all of the V1–V2 pairs at 4.91 Å (0.2 to 0.5 μB on V)", "energy_meV_per_magnetic_atom": 0}]}, "structure": {"cell": {"a": 4.956, "b": 4.926, "c": 9.867}, "sites": [["V", "2m", 0, 0.2577, 0], ["V", "2n", 0, 0.2496, 0.5], ["V", "2s", 0.5, 0, 0.1176], ["V", "2s", 0.5, 0, 0.3688], ["V", "4x", 0.2536, 0.5, 0.242], ["Pt", "1f", 0.5, 0.5, 0], ["Sn", "1h", 0.5, 0.5, 0.5], ["Sn", "2q", 0, 0, 0.2495]], "relaxed_in": "r²SCAN", "starting_structure": "a calculated one from the Alexandria database"}, "ground_state": {"method": "r²SCAN", "program": "dft", "energy_above_hull_meV_per_atom": 38}, "notes_on_the_results": {"notes": ["By their coarse meshes of k-points, the list's energies can be several meV off.", "Spins are opposed in all of the V3–V3 pairs at 2.32 Å and in all of the V1–V1 pairs at 2.39 Å.", "This is the lowest state found from 51 collinear starts. The list's distances and energies, per V, are from rougher runs with fewer k-points, on the structure relaxed from parallel spins. With the two compared states relaxed and with the full k-points, this state lies 22 meV per V below the state that parallel spins led to. Some spins of a parallel start turned over by themselves, so there is no relaxed parallel state to compare with. The list leaves out further states, from −7.4 up.", "In its magnetic order, a distortion shifts atoms by up to 0.01 Å, which is averaged out in the structure that is given."]}}